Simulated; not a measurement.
{"formula": "Sr3SiO", "space_group": "Pnma", "property": "point defect", "of": {"defect": "interstitial H"}, "method": {"name": "HSE06 supercell at one k-point, with the atoms held where r²SCAN+rVV10 left them after a search in PBEsol, and corrected for its size", "program": "VASP 6.6.1, with our DFT code for the band gap and the permittivities, and pydefect 0.10.1 for the correction", "known_error": "Hydrogen's levels were 0.09 eV from measured ones on average in eight semiconductors."}, "notes": ["Charges from +1 to −1 were calculated, in a supercell of 60 atoms whose images lie 10.0 Å apart. There, at one mean-value k-point, away from Γ, VASP relaxed twelve defect structures with PBEsol, and then, with r²SCAN+rVV10, the best at each charge that the defect held. A relaxation stops, often at its first step in the second functional, once it is predicted to gain under 4 meV more in the first or 8 meV in the second, and that gain is counted. One that runs out of steps may have up to 50 meV left. The size correction (after Kumagai and Oba) uses a static permittivity of 24 to 28 by axis, from our DFT code's perturbation theory with r²SCAN. That functional gives this crystal a direct gap of only 0.50 eV, so the permittivity is a rough one, from a coarse k-mesh that avoids the points of high symmetry.", "Only its likeliest places were calculated, so a lower one may have been missed. Only the nearest neighbours are listed, so longer bonds may be left out."], "caution": "The crystal's structure or ground state is in some doubt; see the notes after the results.", "values": {"host_band_gap_eV": 0.7, "stable_charges": [1, -1], "transition_levels": [{"charges": "+1/-1", "above_valence_band_eV": 0.57, "below_conduction_band_eV": 0.13}]}, "structure": {"cell": {"a": 7.099, "b": 10.046, "c": 7.103}, "sites": [["Sr", "4c", 0.0069, 0.25, 0.0559], ["Sr", "8d", 0.2237, 0.0289, 0.7234], ["Si", "4c", 0.4811, 0.25, -0.0042], ["O", "4a", 0, 0, 0]], "relaxed_in": "r²SCAN+rVV10", "starting_structure": "a measured one from the Crystallography Open Database"}, "ground_state": {"method": "r²SCAN+rVV10", "program": "our DFT code", "energy_above_hull_meV_per_atom": 0, "magnetic_order": "none"}, "notes_on_the_results": {"notes": ["VASP then ran HSE06 on four of the defect's structures and on the perfect cell, with the atoms held. Those are the states that were stable in r²SCAN or might become so, and the hybrid hasn't tested any other charge. The valence-band top is the perfect cell's highest level, moved by r²SCAN's step from its k-point to the true top, and the gap of 0.7 eV is HSE06's by our DFT code.", "As the Fermi level rises through the gap, the defect's charge goes from +1 to −1. (+1/−1) lies 0.57 eV above the valence-band top and 0.13 eV below the conduction-band bottom. It takes more than one electron at once (negative U), and there the charge 0 lies 0.12 eV higher by a hydrogen-like estimate.", "Counting from the valence-band top, the study from r²SCAN+rVV10's energies, in the same gap, has (+1/−1) at 0.56 eV.", "At a charge of +1, it has 1 Si at 1.59 Å. At a charge of −1, it has 4 Sr at 2.19 to 2.58 Å.", "The remaining notes are on the crystal's structure and ground state.", "In r²SCAN+rVV10, a gap as narrow as this crystal's is often half the real one, or less."]}, "run_times": {"this_property": ["Our DFT code, r²SCAN single point, 2 runs (20 atoms): 13 s (24 k-points) and 24 s (72 k-points) on 4 vCPUs (AMD EPYC).", "Our DFT code, r²SCAN single point with band energies (20 atoms, 54 k-points, bands at 74 k-points): 15 s on 16 vCPUs (AMD EPYC).", "Our DFT code, r²SCAN single point with band energies, 2 runs (20 atoms): 17 s (54 k-points, bands at 5 k-points) and 17 s (32 k-points, bands at 4 k-points) on 4 vCPUs (AMD EPYC).", "Our DFT code, HSE06 single point (20 atoms, 32 k-points): 62 s on 32 vCPUs (AMD EPYC).", "Our DFT code, r²SCAN DFPT permittivity and Born charges with their ground state (20 atoms, 3×3×3 k-mesh): 3.2 min on 16 vCPUs (AMD EPYC).", "Our DFT code, r²SCAN DFPT Γ-point phonons with their ground state (20 atoms, 3×3×3 k-mesh): 28 min on 16 vCPUs (AMD EPYC).", "pydefect, finite-size charge corrections, 18 runs: 2 to 4 s each on 4 vCPUs (AMD EPYC), summing to 52 s.", "Its runs, timed or not, include those on the perfect crystal, and the semilocal search for the defect's structures."]}}